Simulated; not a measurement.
{"formula": "Ho7Co4InGe12", "space_group": "P4/m", "property": "plasma frequency and Fermi velocity", "method": {"name": "r²SCAN", "program": "Our DFT code and BoltzTraP2 26.3.1", "known_error": "In our tests on 28 metals, its plasma frequencies missed the measured ones by 13% in the median and were mostly too high, most of all in the magnets Fe and FeSn, at 1.7 and 2.6 times the measured."}, "notes": ["BoltzTraP2 interpolated the bands from 1287 irreducible k-points. The sums over the Fermi surface are at 300 K, without spin–orbit coupling. The plasma frequency is Drude's, unscreened. All electrons are taken to have one mean free path λ, which isn't calculated. Correlations that make electrons heavier are left out.", "The remaining notes are on the crystal's structure and ground state.", "Ho is calculated as trivalent, with its 4f electrons held in the core, so their moment and levels are left out. Its PAW file is pslibrary's, regenerated with an added f projector that was set by agreement with VASP."], "values": {"plasma_frequency_eV": 2.47, "rms_fermi_velocity_1e5_m_per_s": 3.22, "resistivity_times_mean_free_path_1e-16_ohm_m2": 27.6, "lowest_plasma_frequency_eV": 1.63, "highest_plasma_frequency_eV": 3.61, "resistivity_times_mean_free_path_along_best_axis_1e-16_ohm_m2": 13.6, "resistivity_times_mean_free_path_along_worst_axis_1e-16_ohm_m2": 56.8}, "structure": {"cell": {"a": 10.285, "c": 4.153}, "sites": [["Ho", "1a", 0, 0, 0], ["Ho", "2f", 0, 0.5, 0.5], ["Ho", "4k", 0.3212, 0.3256, 0.5], ["Co", "4j", 0.1177, 0.7228, 0], ["In", "1c", 0.5, 0.5, 0], ["Ge", "4j", 0.1124, 0.287, 0], ["Ge", "4j", 0.2129, 0.5149, 0], ["Ge", "4k", 0.0646, 0.8039, 0.5]], "relaxed_in": "r²SCAN", "starting_structure": "a measured one from the Crystallography Open Database"}, "ground_state": {"method": "r²SCAN", "program": "our DFT code", "energy_above_hull_meV_per_atom": 0, "magnetic_order_without_4f_moments": "none"}, "notes_on_the_results": {"notes": ["The plasma frequency is 1.63 eV in the ab plane and 3.61 along c, with a root mean square of 2.47. On their own k-mesh, these sums have 0.41 states per eV and atom at the Fermi level.", "The resistivity times λ is 56.8 × 10⁻¹⁶ Ω m² in the ab plane and 13.6 along c, with a harmonic mean of 27.6."]}, "run_times": {"this_property": ["Our DFT code, r²SCAN single point with band energies, 10 runs (24 atoms, 108 k-points): from 15 s (bands at 36 k-points) to 2.2 min (bands at 644 k-points) on 16 vCPUs (AMD EPYC), summing to 13 min.", "BoltzTraP2, band interpolation and Boltzmann transport, 5 runs (24 atoms): from 2 s (12 bands, 189 irreducible k-points) to 10 s (12 bands, 1,287 irreducible k-points) on 4 vCPUs (Intel Xeon), summing to 22 s.", "Together these used 3.6 vCPU-hours."]}}